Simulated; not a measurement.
{"formula": "HgGa4As4Se", "space_group": "R3m", "property": "lattice thermal conductivity", "of": {"temperature_K": 600}, "method": {"name": "the phonons' Boltzmann equation with three-phonon, four-phonon and isotope scattering, and wave-like tunnelling between branches, on forces from r²SCAN+rVV10", "program": "The DFT code, phono3py 4.13 and FourPhonon 1.3, with our own scripts for the force constants", "known_error": "In our test of r²SCAN near 300 K on 7 crystals with such strongly damped phonons, it was typically a factor of 1.4 from the measured value, and mostly too low."}, "notes": ["The crystal is taken as perfectly ordered, and any mixing of its elements on one kind of site, as in a solid solution, would usually lower the conductivity, and greatly if their masses differ widely.", "The conductivity is a mean over directions, for the perfect lattice as it is at 0 K, whether or not that survives to this temperature.", "The force constants were fitted to the forces in 142 randomly displaced supercells, with Born charges found by perturbation theory with r²SCAN.", "The strongest bonds set the cubic forces' share, which says little of a loosely held atom.", "The carriers' medians are weighted by the heat that each mode carries, and that of the free path needn't be the product of the other two. These medians follow whichever modes still carry the heat, so more scattering can raise them.", "The carriers' speed along a direction is only its part that way, and the figures that name no direction are of the mean.", "Branches are counted from the lowest at each wavevector.", "The phonons' mesh has 867 wavevectors, and a listed mode's share of the heat is that of all its equivalent wavevectors together. The modes nearest Γ also stand for the longer waves that the mesh misses, so their shares, and those of the lowest frequencies, depend on the mesh. The four-phonon rates are sampled at random, so the lifetime and share of a mode that is scattered mostly that way can be far off.", "Tunnelling between branches is in the conductivity, and is left out of the shares of the heat and of the medians.", "The grains' walls are taken to scatter every phonon. The values by axis within one grain have the bulk crystal's tunnelling.", "Wavevectors q are in the reciprocal axes of the conventional cell.", "The values leave out spin–orbit coupling.", "The remaining notes are on the crystal's structure and ground state.", "Without spin–orbit coupling, a narrow gap in r²SCAN+rVV10 of a compound of Sb, Te, Hg or Tl can be too wide as well as too narrow.", "With spin–orbit coupling a gap in r²SCAN+rVV10 is usually too narrow, so it needn't be nearer the real one than the gap without."], "caution": "Some of these results are doubtful; see the notes after them.", "values": {"conductivity_W_per_m_K": 1.8, "conductivity_by_axis_W_per_m_K": {"a": 2.4, "b": 2.4, "c": 0.59}, "isotopically_pure_conductivity_W_per_m_K": 1.8, "conductivity_in_100_nm_grains_W_per_m_K": 1.6, "conductivity_by_axis_within_one_100_nm_grain_W_per_m_K": {"a": 2.2, "b": 2.2, "c": 0.56}, "frequency_below_which_heat_is_carried_in_100_nm_grains_cm-1": {"50%": 79, "90%": 151}, "percent_of_heat_by_the_lowest_three_branches_in_100_nm_grains": 7, "lattice_thermal_diffusivity_mm2_per_s": 1.0, "isochoric_heat_capacity_MJ_per_m3_K": 1.73, "heat_carriers": {"median_free_path_nm": 7.7, "median_speed_km_per_s": 1.8, "median_lifetime_ps": 4.1, "percent_of_heat_capacity_that_carries_half_the_heat": 4.9}, "heat_carriers_along_the_best_direction": {"median_speed_km_per_s": 1.6, "median_lifetime_ps": 4.2, "percent_of_heat_capacity_that_carries_half_the_heat": 3.2}, "heat_carriers_along_the_worst_direction": {"median_speed_km_per_s": 1.3, "median_lifetime_ps": 3.9, "percent_of_heat_capacity_that_carries_half_the_heat": 0.44}, "frequency_below_which_heat_is_carried_cm-1": {"50%": 78, "90%": 141}, "percent_of_heat_by_frequency_cm-1": {"0 to 25": 4, "25 to 50": 10, "50 to 75": 29, "75 to 100": 37, "100 to 125": 9, "125 to 150": 2, "150 to 175": 2, "175 to 200": 2, "200 to 225": 1, "over 225": 4}, "percent_of_heat_by_branch": {"1": 3, "2": 2, "3": 3, "4": 10, "5": 11, "6": 9, "7 to 30": 63}, "modes_that_carry_the_most_heat": [{"branch": 1, "at": "q = (1/17, 0, 0)", "equivalent_wavevectors": 6, "frequency_cm-1": 13, "speed_km_per_s": 2.4, "lifetime_ps": 26, "percent_of_heat": 1.8}, {"branch": 7, "at": "q = (1/17, 1/17, 1)", "equivalent_wavevectors": 12, "frequency_cm-1": 56, "speed_km_per_s": 4.0, "lifetime_ps": 4.3, "percent_of_heat": 1.4}, {"branch": 9, "at": "q = (2/17, 1/17, 1)", "equivalent_wavevectors": 12, "frequency_cm-1": 74, "speed_km_per_s": 3.5, "lifetime_ps": 4.4, "percent_of_heat": 1.0}, {"branch": 8, "at": "q = (0, 2/17, 1)", "equivalent_wavevectors": 6, "frequency_cm-1": 65, "speed_km_per_s": 4.5, "lifetime_ps": 4.7, "percent_of_heat": 0.9}, {"branch": 10, "at": "q = (3/17, 1/17, 0)", "equivalent_wavevectors": 12, "frequency_cm-1": 95, "speed_km_per_s": 3.5, "lifetime_ps": 4.2, "percent_of_heat": 0.9}, {"branch": 2, "at": "q = (1/17, 0, 0)", "equivalent_wavevectors": 6, "frequency_cm-1": 13, "speed_km_per_s": 1.6, "lifetime_ps": 26, "percent_of_heat": 0.9}, {"branch": 6, "at": "q = (1/17, 0, 1)", "equivalent_wavevectors": 6, "frequency_cm-1": 38, "speed_km_per_s": 4.0, "lifetime_ps": 4.0, "percent_of_heat": 0.9}, {"branch": 11, "at": "q = (1/17, 1/17, 1)", "equivalent_wavevectors": 12, "frequency_cm-1": 73, "speed_km_per_s": 3.4, "lifetime_ps": 4.2, "percent_of_heat": 0.8}], "heat_capacity_weighted_anharmonic_linewidth_percent_of_frequency": 7.4, "that_linewidth_without_four_phonon_scattering_percent": 4.9, "cubic_forces_at_classical_thermal_displacements_percent_of_harmonic": 25, "four_phonon_percent_of_heat_carrying_phonons_scattering": 30, "tunnelling_percent_of_conductivity": 12}, "structure": {"cell": {"a": 4.026, "c": 50.365}, "sites": [["Hg", "3a", 0, 0, 0], ["Ga", "3a", 0, 0, 0.1949], ["Ga", "3a", 0, 0, 0.3992], ["Ga", "3a", 0, 0, 0.5925], ["Ga", "3a", 0, 0, 0.7971], ["As", "3a", 0, 0, 0.0503], ["As", "3a", 0, 0, 0.2436], ["As", "3a", 0, 0, 0.4479], ["As", "3a", 0, 0, 0.8457], ["Se", "3a", 0, 0, 0.6402]], "relaxed_in": "r²SCAN+rVV10", "starting_structure": "a calculated one, made by putting other elements into a structure from the Materials Project or the Crystallography Open Database and relaxing it with the learned potential PET-OMat"}, "ground_state": {"method": "r²SCAN+rVV10", "program": "dft", "energy_above_hull_meV_per_atom": 17, "magnetic_order": "none"}, "notes_on_the_results": {"notes": ["The conductivity would be 47% higher without four-phonon scattering, and 2% lower in the relaxation-time approximation.", "Our own correction for the longest sound waves, which phono3py's mesh samples poorly, gives 2% of the conductivity.", "Tunnelling isn't calculated again for the mean values without four-phonon scattering, with one isotope of each element and in grains, but is held at 0.22 W/(m K).", "By the fitted force constants, the lowest optical mode at Γ is 21 cm⁻¹, moving the atoms mostly perpendicular to c, with 59% of its kinetic energy on Hg, 16% on As and 16% on Ga; and the lowest mode of the waves that double the cell, at q = (1/2, 0, 1/2), is 6 cm⁻¹, moving the atoms mostly perpendicular to c, with 85% of its kinetic energy on Hg and 14% on Se. Under 40 cm⁻¹ the fit can be off by tens of cm⁻¹, and can hide a weak instability.", "At 600 K its phonons are strongly damped. Heat then also shifts their frequencies, which is left out, and can change the value by a third or more.", "In its harmonic spectrum, by frozen waves, a mode at Γ or on the zone's boundary is too soft, beside the calculation's noise, to be sure of its frequency or that it's real."]}, "run_times": {"this_property": ["Drawing of randomly displaced supercells: 1 s on 4 vCPUs (Intel Xeon).", "r²SCAN+rVV10 single point, 124 runs: from 10 s (50 atoms, 4 k-points) to 52 s (50 atoms, 24 k-points) on 16 vCPUs (AMD EPYC), summing to 32 min.", "r²SCAN+rVV10 single point, 22 runs: from 26 s (30 atoms, 8 k-points) to 36 s (40 atoms, 4 k-points) on 4 vCPUs (AMD EPYC), summing to 11 min.", "r²SCAN DFPT permittivity and Born charges with their ground state (10 atoms, 196 k-points, further k-points of its own for the field's response): 2.5 min on 16 vCPUs (AMD EPYC).", "phono3py and FourPhonon, phonon Boltzmann transport with three-phonon scattering and randomly sampled four-phonon processes, after a fit of force constants to given forces (10 atoms, 867 three-phonon q-points): 3.4 min on 16 vCPUs (Intel Xeon).", "Together these used 11 vCPU-hours."]}}